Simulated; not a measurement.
{"formula": "BaMg2Ti2O7", "space_group": "Imm2", "property": "Seebeck coefficient against doping and temperature", "of": {"carriers": "holes"}, "method": {"name": "Boltzmann equation at a constant relaxation time, on HSE06's bands with spin–orbit coupling, as our own script fitted them to its levels and r²SCAN's", "program": "The DFT code and BoltzTraP2 26.3.1", "known_error": "In our only tests with gaps over 1 eV in r²SCAN, on three oxides and TiCoSb, whose gaps reach 2.2 eV, it fell short of all 14 measured coefficients, typically by a third. Our checks add no k-points between the lines that a note describes, so a value can occasionally be off by several times what they show, above all where many bands cross near an edge, as in a supercell."}, "notes": ["Each mass is that of one parabolic band with as many holes and the same conductivity or Seebeck coefficient.", "While one sign of carrier conducts, the coefficient depends on how the relaxation time changes with energy, and not on its length. The second set of values has scattering in proportion to the density of states, which in doped crystals missed measurements by more, nearly always falling short, and sometimes had the wrong sign.", "The highest power factor is sought among the dopings of 10¹⁷ to 10²¹ per cm³ that give the coefficient the carriers' own sign, and leave the Fermi level within 0.5 eV of the gap.", "Doping only moves the Fermi level in the static crystal's bands, which is crude at 10²¹ per cm³. Phonon drag and polarons are left out, and whether the crystal can be so doped or so heated isn't calculated.", "The remaining notes are on the crystal's structure and ground state.", "The gap in r²SCAN is typically 20 to 30% too narrow, by our tests."], "caution": "Some of these results are doubtful; see the notes after them.", "values": {"net_doping_per_cm3": [1e+18, 1e+19, 1e+20, 1e+21], "seebeck_coefficient_microvolt_per_K": {"300 K": [653, 454, 259, 81], "600 K": [721, 523, 325, 133], "900 K": [758, 560, 362, 166]}, "seebeck_coefficient_with_scattering_by_density_of_states_microvolt_per_K": {"300 K": [624, 426, 235, 76], "600 K": [706, 508, 311, 124], "900 K": [744, 546, 348, 152]}, "seebeck_coefficient_by_axis_microvolt_per_K": {"a": {"300 K": [653, 455, 259, 82], "600 K": [722, 524, 326, 134], "900 K": [760, 562, 364, 169]}, "b": {"300 K": [null, null, null, null], "600 K": [null, null, null, null], "900 K": [null, null, null, null]}, "c": {"300 K": [652, 454, 258, 80], "600 K": [720, 522, 324, 132], "900 K": [756, 558, 360, 164]}}, "conductivity_over_relaxation_time_1e18_per_ohm_m_s": {"300 K": [0.016, 0.16, 1.6, 15], "600 K": [0.015, 0.15, 1.5, 15], "900 K": [0.015, 0.15, 1.5, 14]}, "conductivity_over_relaxation_time_by_axis_1e18_per_ohm_m_s": {"a": {"300 K": [0.022, 0.22, 2.2, 21], "600 K": [0.021, 0.21, 2.1, 20], "900 K": [0.02, 0.2, 2.0, 20]}, "b": {"300 K": [null, null, null, null], "600 K": [null, null, null, null], "900 K": [null, null, null, null]}, "c": {"300 K": [0.027, 0.27, 2.6, 25], "600 K": [0.025, 0.25, 2.5, 24], "900 K": [0.024, 0.24, 2.4, 23]}}, "fermi_level_below_the_valence_band_top_eV": {"300 K": [-0.14, -0.08, -0.01, 0.09], "600 K": [-0.32, -0.2, -0.08, 0.08], "900 K": [-0.52, -0.34, -0.16, 0.06]}, "conductivity_mass_in_electron_masses": {"300 K": [1.7, 1.7, 1.7, 1.9], "600 K": [1.8, 1.8, 1.8, 1.9], "900 K": [1.9, 1.9, 1.9, 2.0]}, "seebeck_mass_in_electron_masses": {"300 K": [3.4, 3.4, 3.4, 2.8], "600 K": [2.9, 2.9, 2.9, 2.6], "900 K": [2.6, 2.6, 2.6, 2.4]}, "highest_power_factor_over_relaxation_time_1e10_W_per_m_K2_s": {"300 K": 14, "600 K": 27, "900 K": 39}, "doping_at_that_power_factor_per_cm3": {"300 K": 3e+20, "600 K": 7e+20, "900 K": 9e+20}, "seebeck_coefficient_at_that_power_factor_microvolt_per_K": {"300 K": 162, "600 K": 166, "900 K": 172}, "gap_of_these_bands_eV": 3.84}, "structure": {"cell": {"a": 3.991, "b": 16.661, "c": 4.143}, "sites": [["Ba", "2a", 0, 0, 0], ["Mg", "4d", 0, 0.25, 0.4732], ["Ti", "4d", 0, 0.3839, 0.0185], ["O", "2b", 0, 0.5, 0.9703], ["O", "4d", 0, 0.1206, 0.473], ["O", "4d", 0, 0.2671, 0.9686], ["O", "4d", 0, 0.3793, 0.4537]], "relaxed_in": "r²SCAN", "starting_structure": "a calculated one from the Alexandria database"}, "ground_state": {"method": "r²SCAN", "program": "dft", "energy_above_hull_meV_per_atom": 28, "magnetic_order": "none"}, "notes_on_the_results": {"notes": ["The bands are r²SCAN's, corrected by a fit to HSE06's own levels at 54 k-points. Near the edges the fit misses a point that is left out of it by about 4 meV, on average.", "The bands have a gap of 3.84 eV, against a gap of 2.69 eV in r²SCAN with spin–orbit coupling.", "Within 0.3 eV of their top, the valence bands have maxima at the zone-boundary point k = (0.5, 0.5, 0.5) (one valley, in one spin–orbit branch), at the zone-boundary point k = (0.5, 0, 0.5) (one valley, in one spin–orbit branch) and at the zone-boundary point k = (0.5, 0.5, 0.5) (one valley, 0.02 eV lower). Here k is in the reciprocal axes of the conventional cell. Valleys with a barrier of under 15 meV between them count as one. Where the coupling parts the spins, a valley that is named for a point may lie beside it. Where two bands cross, the interpolation can make the crossing look like a valley.", "The sums count the calculated bands' states within 1.2 eV of the band edges, with BoltzTraP2's limit on the Fermi function's argument (fd._FD_XMAX) set to 60. For the second set, our script finds the mean squared velocity at each energy in bins of 0.005 meV, on up to eight randomly shifted k-meshes.", "BoltzTraP2 interpolated the bands from 441 k-points that symmetry leaves distinct, and misses further points near the edges by about 1 meV. The crystal's lattice planes lie up to 8.3 Å apart, so each k-point near a band edge was put on a line of 16 across the zone, at right angles to those planes. As a check, the sums were repeated with lines of half as many, and with a Fourier series that is smoother from one line to the next, each time with other random shifts. That changes the given tables of Seebeck coefficients and conductivities by 3% or less, with a coefficient's size taken as at least 86 μV/K and at most 500. Any that it changes by over 5%, or doesn't give, is null, as is an axis's coefficient wherever its conductivity is. So is any mass or power factor that rests on one, or itself changes by over 10%, or whose best doping isn't settled. The values along an axis are null wherever it conducts under 2% as well as the best, since the fit's errors of a few meV can exceed the bands' own dispersion along it.", "The values without an axis are for grains of all orientations side by side. It can conduct under 5% as well along b as it does at best, so the coefficient there is of little use."]}, "run_times": {"this_property": ["r²SCAN+SOC single point with band energies, 4 runs (12 atoms, 64 k-points): from 8 s (bands at 9 k-points) to 25 s (bands at 84 k-points) on 16 vCPUs (AMD EPYC), summing to 66 s.", "Gaussian-process model of a hybrid's correction to the bands, 3 runs: 2 to 3 s each on 4 vCPUs (AMD EPYC), summing to 7 s.", "HSE06+SOC single point with band energies, 2 runs (12 atoms, 25 k-points, light settings): 82 s (bands at 20 k-points) and 92 s (bands at 25 k-points) on 16 vCPUs (AMD EPYC).", "r²SCAN+SOC single point with band energies, 2 runs (12 atoms, 64 k-points): 36 s (bands at 133 k-points) and 40 s (bands at 134 k-points) on 16 vCPUs (Intel Xeon).", "BoltzTraP2, band interpolation and Boltzmann transport, 3 runs (12 atoms, 20 bands): from 18 s (231 irreducible k-points) to 24 s (441 irreducible k-points) on 4 vCPUs (AMD EPYC), summing to 65 s.", "BoltzTraP2, band interpolation and search for valleys (12 atoms, 20 bands, 180 irreducible k-points): 1 s on 4 vCPUs (AMD EPYC).", "Together these used 89 vCPU-minutes."]}}